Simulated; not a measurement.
{"formula": "Ta3V8Al", "space_group": "P3m1", "property": "optical response and colour of a metal", "method": {"name": "r²SCAN", "program": "dft", "known_error": "In our tests on 21 metals, its reflectance near 633 nm missed the measured one by 4 percentage points in the median, but by 19 to 28 in copper, TiN and AuAl₂, and in an earlier test by 38 in VN."}, "notes": ["The spectrum is that of independent particles, without local fields or spin–orbit coupling. The free electrons' damping isn't calculated, but taken as 0.1 eV. The transitions between bands are smeared by 0.1 eV, and their lifetimes, which would smooth peaks and dips, are left out.", "A reflectance is a flat surface's at normal incidence, and the colour is that of its mirror reflection in daylight. They and ε are means over polarisations. The film is free-standing and has that mean ε, and the sunlight is AM1.5G. The sphere is far smaller than the wavelength, and a value for a range is a mean over photon energy.", "The lowest plasmon is taken as the first energy at which ε₁ rises through zero with an ε₂ under 2, or under 5 if that zero is sharp. The strongest peak of energy loss can lie far higher. Over 8 eV ε₁ often grazes zero, so the plasmon can be many eV wide, and another zero could have counted. Its energy hasn't been tested against measurement."], "structure": {"cell": {"a": 5.006, "c": 8.148}, "sites": [["Ta", "1a", 0, 0, 0], ["Ta", "1a", 0, 0, 0.3721], ["Ta", "1b", "1/3", "2/3", 0.4964], ["V", "1c", "2/3", "1/3", 0.4374], ["V", "1c", "2/3", "1/3", 0.9396], ["V", "3d", 0.4978, 0.5022, 0.1842], ["V", "3d", 0.8371, 0.1629, 0.6845], ["Al", "1b", "1/3", "2/3", 0.8726]], "relaxed_in": "r²SCAN", "starting_structure": "a guess, made by putting other elements into another crystal's structure, and relaxing or resizing it with learned potentials"}, "values": {"unscreened_plasma_energy_of_free_electrons_eV": 2.71, "least_unscreened_plasma_energy_over_polarisations_eV": 1.55, "polarisation_of_plasmon_and_onset": "across c", "lowest_plasmon_eV": 20.03, "interband_onset_eV": null, "reflectance_percent": {"450 nm": 59, "550 nm": 58, "633 nm": 59, "650 nm": 59}, "permittivity_at_633_nm": {"ε1": 1.3, "ε2": 30}, "interband_ε2": {"0.5 eV": 112, "0.75 eV": 69, "1 eV": 52, "1.25 eV": 41, "1.5 eV": 35, "2 eV": 30, "3 eV": 22, "5 eV": 12}, "colour_CIELAB": {"L*": 81, "a*": 0, "b*": 0, "C*": 0}, "sunlight_absorbed_by_an_opaque_piece_percent": 37, "daylight_through_a_10_nm_film_percent": 15, "width_of_hyperbolic_range_eV": 0.0, "absorption_of_a_small_sphere_in_water_um2_per_um3": {"400 to 700 nm": 10, "700 to 1350 nm": 3.7}, "mean_interband_ε2_from_800_to_2500_nm": 57}, "ground_state": {"method": "r²SCAN", "program": "dft", "energy_above_hull_meV_per_atom": 111, "magnetic_order": "none"}, "notes_on_the_results": {"notes": ["The free electrons' plasma energy is 2.71 eV (3.1 across c and 1.6 along c). The plasmon is given for light polarised across c, where the crystal conducts best. With the transitions between bands, the lowest plasmon lies at 20.03 eV, where that polarisation's ε₁ rises through zero and ε₂, with the free electrons' part, is 0.46.", "For light polarised across c, the ε₂ of the transitions between bands is already over 1 at 0.3 eV, the lowest energy that is looked at, so no onset is given. A clear window, in which it stays under 1 just above the plasmon, is looked for only where the plasmon lies under 5 eV.", "At 633 nm, by axis, ε is −0.11 + 29i across c and 4.1 + 31i along c.", "The absorption of a small sphere of it in water has no strong, clear peak between 0.5 and 5 eV, but rises to 43 μm² per μm³ by 5 eV. The sphere's plasmon needs ε₁ near −3.5 and a small ε₂.", "From 1.34 eV to 2.46 eV, ε₁ is negative for one polarisation and positive for another, and that is the widest of several such stretches. But to count as hyperbolic it has to be larger in size than ε₂ in both, and no such range is 0.05 eV wide. Within that stretch it comes nearest at 2.39 eV, where ε is −1.9 + 27i across c and 2.1 + 31i along c."]}, "run_times": {"this_property": ["r²SCAN single point with independent-particle optics (12 atoms, 450 k-points, 185 bands, k·p interpolation between the k-points): 3.5 min on 4 vCPUs (Intel Xeon)."]}}